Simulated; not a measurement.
{"formula": "MgFeRhO4", "space_group": "P4_122", "property": "magnetic ground state among collinear orders", "method": {"name": "r²SCAN+U (U = 2.5 eV on Fe)", "program": "dft", "known_error": "On oxides and halides with a U in our tests, it told rightly whether a magnet has a net moment or is an antiferromagnet in 158 of 184, missed measured ordered moments by 0.3 μB on average, and gave an order to 10 of 11 that really have none. Its competing phases and elements may have used any of our builds. Put on one zero, their energies agreed within 0.13 meV per atom in nine of ten, but about one magnetic run in fifty ended in another state."}, "notes": ["The moments are spins alone, and a site's is that within a sphere whose radius is about 0.4 of its atom's shortest bond.", "A label such as O1 counts that element's sites, in the structure's order.", "In our tests on oxides, the gap in r²SCAN with a U missed measured ones by 0.5 eV on average, and was about as often too wide as too narrow."], "caution": "Some of these results are doubtful; see the notes after them.", "values": {"magnetic_order": "antiferromagnetic", "kind_of_order_is_decided_in_this_method": true, "net_moment_μB_per_formula_unit": 0.0, "site_moments_μB": {"Fe": [3.76, -3.76], "O1": [0.14, -0.14], "O2": [0.1, -0.1]}, "list_of_orders": [{"order": "the ground state's order (spins opposed in all of the Fe–Fe pairs at 3.63 Å, all at 3.66 Å and none at 5.95 Å)", "energy_meV_per_magnetic_atom": -18.5}, {"order": "spins opposed in all of the Fe–Fe pairs at 3.63 Å, half at 3.66 Å and 2/5 at 5.95 Å", "energy_meV_per_magnetic_atom": -14.7}, {"order": "spins opposed in half of the Fe–Fe pairs at 3.63 Å, half at 3.66 Å and 3/5 at 5.95 Å", "energy_meV_per_magnetic_atom": -11.2}, {"order": "spins opposed in half of the Fe–Fe pairs at 3.63 Å, half at 3.66 Å and 3/10 at 5.95 Å", "energy_meV_per_magnetic_atom": -9.9}, {"order": "parallel spins", "energy_meV_per_magnetic_atom": 0}]}, "measured": ["Measured on MgRhFeO4 (spinel, Fd-3m): saturation moment per atom 0.109 μB (polycrystal)."], "structure": {"cell": {"a": 5.952, "c": 8.44}, "sites": [["Mg", "4a", 0, 0.2451, 0], ["Fe", "4c", 0.2516, 0.2516, 0.375], ["Rh", "4b", 0.5, 0.2453, 0], ["O", "8d", 0.0089, 0.2531, 0.7544], ["O", "8d", 0.2523, 0.4859, 0.9916]], "relaxed_in": "r²SCAN+U (U = 2.5 eV on Fe)", "starting_structure": "a calculated one from the Open Quantum Materials Database"}, "ground_state": {"method": "r²SCAN+U", "program": "dft", "energy_above_hull_meV_per_atom": 0}, "notes_on_the_results": {"notes": ["By their coarse meshes of k-points, the list's energies can be several meV off.", "Spins are opposed in all of the Fe–Fe pairs at 3.63 Å and in all at 3.66 Å. The spins form alternating (001) layers, 2.1 Å apart.", "This is the lowest state found from 12 collinear starts. The list's distances and energies, per Fe, are from rougher runs with fewer k-points, on the structure relaxed from parallel spins. With the full k-points, and relaxed only where that promised a gain, this state lies 18.5 meV per Fe below parallel spins. Relaxing this order promised next to no gain, so its structure is the one to which the parallel start relaxed. The list leaves out further states, from −8.4 up."]}}